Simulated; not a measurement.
{"property": "adsorption energy", "adsorbate": "H", "adsorbate_name": "hydrogen atom", "adsorbate_formula": "H", "surface": "amorphous SiO₂ with 4.1 OH per nm²", "series": ["Adsorption of single atoms on amorphous SiO₂ with 4.1 OH per nm², changing the element", "Adsorption of H on hydroxylated amorphous oxides, changing the oxide", "Adsorption of H on hydroxylated SiO₂, changing its form and face", "Adsorption of H on the metals, nitrides and oxides that meet in selective deposition, changing the surface", "Adsorption of H on amorphous SiO₂, changing how the surface is ended"], "definition": "The energy of the slab with one adsorbate, less those of the relaxed clean slab and the free adsorbate, so that a negative one means binding. It has no zero-point, thermal or spin–orbit term.", "method": "Plane-wave PAW DFT, with a dipole correction and Gaussian smearing of 0.01 eV, extrapolated to none. r²SCAN+rVV10 relaxed the slabs at a cutoff of 570 eV with the Γ point. rev-vdW-DF2, RPBE-D3, HSE06-D3 and ωB97M-V are self-consistent single points on those structures, at 510 eV (570 for ωB97M-V). D3 is the dftd3 library's, with zero damping for RPBE and Becke–Johnson damping for HSE06. The free adsorbate is in a box, at Γ. The DFT code's cutoffs are the middle of a smooth edge, and its single points have its search for lower electronic states. Its runs with the adsorbate are spin-polarised, with the total moment held. Another of this case's structures may have a partly filled band, so this one and the clean slab also had single points with a Γ-centred 3×3 mesh. Those move its energy in r²SCAN+rVV10 only by 0.00 eV, and the first mesh's values are kept. The lowest few structures were ranked again on the denser mesh, which gives the other relaxed structures' energies.", "slab": "The slab was cut from a glass that the learned potential PET-MAD-S 1.6 quenched from the melt, and that r²SCAN+rVV10 relaxed to zero stress. Its lower part is held, and the cut bonds there are capped with H or OH. That potential chose which silanols to condense, and annealed the top, and r²SCAN+rVV10 then chose among several forms. Its cell has 60 O, 29 Si and 12 H, and one adsorbate on one side, which is 0.69 per nm².", "search": "The learned potential PET-MAD with D3 proposed poses from 64 starts and 8 further moves. DFT took a few steps in 11 trials, and went on to relax 4. The search didn't look for reactions with the surface or for sites beneath it, which may lie lower. Starts were put in contact, so a barrier may lie between the gas and a structure here.", "known_errors": "Against 14 measured energies of small molecules on hydroxylated silica, r²SCAN+rVV10 failed our check. It missed them by 0.51 eV on average (95% of their mean), mostly binding too strongly, and changes between like cases by 0.30 eV (326%). The other methods' errors in the energies were 83% in rev-vdW-DF2, 78% in RPBE-D3, 101% in HSE06-D3 and 93% in ωB97M-V. All but one of those cases set a powder against the best site of a small patch of glass, which has deep hollows and strained Si. They leave out additions across a Si–O bond, by a rule made after the first results. On quartz, the one crystal, r²SCAN+rVV10's error was 5%. None of those adsorbates was a radical or a reactive fragment. In 76 adsorptions of molecules on silicon and, less often, its oxide and nitride, mostly weak ones, the mean differences from our values corrected to CCSD(T) were 8% (0.05 eV) for r²SCAN+rVV10, 10% for rev-vdW-DF2, 12% for ωB97M-V, 15% for RPBE-D3 and 17% for HSE06-D3. In 70 random cases, two searches that were at least as thorough as this one differed by over 0.05 eV in five (by up to 1.2 eV, or about 50%), and in a sixth only one of them found a minimum with the molecule whole. So a lower structure is missed in a few per cent or more. In 25 cases, 1.3 to 2 times the area moved the energy by 0.02 eV on average (1%), and 0.19 at most. In 27 cases on nine crystalline faces, a slab half as thick again moved it by 0.01 eV on average (1%) and 0.08 at most, but on rutile TiO₂(110) the thickness moved it by up to 0.3 eV (12%). ", "notes": ["This is one patch of 1.5 nm² of one glass, whose sites differ from each other and from other patches'. It has strained small rings, and hollows about 5 Å deep.", "The energies here count from a higher, metastable form."], "adsorption_energy_eV": {"r²SCAN+rVV10": -0.11, "rev-vdW-DF2": -0.11, "RPBE-D3": -0.06, "HSE06-D3": -0.06, "ωB97M-V": 0.01}, "agreement": "The functionals disagree on the sign, which is negative only in r²SCAN+rVV10, rev-vdW-DF2, RPBE-D3 and HSE06-D3. They span 0.12 eV, or 109% of r²SCAN+rVV10's value.", "the_same_from_half_of_H2_eV": {"r²SCAN+rVV10": 2.23, "rev-vdW-DF2": 2.32, "RPBE-D3": 2.23, "HSE06-D3": 2.2, "ωB97M-V": 2.37}, "in_r²SCAN+rVV10": {"geometry": {"about": "A bond here is a distance within 0.4 Å of the sum of two covalent radii, or 0.3 Å with H.", "binding": "No atom of it is within bonding distance of the surface, and it has no ordinary hydrogen bond.", "pair_that_comes_nearest_to_a_bond_ang": {"adsorbate H to surface O": 2.79}, "height_of_its_lowest_H_over_the_outermost_O_ang": -3.46, "largest_move_in_the_slab_but_for_H_ang": {"O": 0.01}, "shortest_distance_to_its_periodic_images_ang": 12.04}, "parts_of_the_energy_eV": {"straining_the_slab": 0.0, "joining_the_two_in_those_shapes": -0.11}, "rVV10's_term_within_the_whole_eV": -0.05, "bader_charges_e": {"net_on_the_adsorbate's_atoms": 0.01}, "shift_of_the_vacuum_level_on_adsorption_eV": 0.0, "moments_muB": {"free_adsorbate": 1.0, "clean_slab": 0.0, "slab_with_the_adsorbate": 1.0, "of_which_on_the_adsorbate_by_hirshfeld": 0.87}, "vibrations": {"about": "Harmonic and unscaled. The slab is fixed. Modes against the surface are rough, and those under 100 cm⁻¹ aren't listed.", "adsorbed_per_cm": [253, 149], "change_of_zero_point_energy_on_adsorption_eV": 0.03}, "other_relaxed_structures": [{"binding": "It is bonded to 1 O of the surface.", "closest_bonds": ["adsorbate H to surface O (which had bonds to 1 H and 1 Si), 1.03 Å"], "energy_from_the_same_zero_eV": 0.77}], "structure": {"about": "In Å, from the slab's nearest atom, with z along the outward normal.", "cell_ang": [[12.048, 0.0, 0.0], [-0.184, 12.041, 0.0], [0.0, 0.0, 28.0]], "adsorbate": ["H 1.02 -2.32 1.16"], "nearest_atoms_of_the_slab": ["O 0.00 0.00 0.00", "O 3.01 -4.28 1.95", "O 0.25 -3.28 -1.59", "O 3.81 -0.98 1.60", "O 2.40 -4.41 -0.76", "Si 3.48 -4.59 0.44", "O -2.44 -2.46 1.08", "O 2.27 0.97 0.92", "O 3.19 -0.61 -1.04", "Si 3.52 0.05 0.39", "Si 1.23 -4.52 -1.90", "Si 0.83 1.37 0.34"]}}, "orbital_levels_from_the_vacuum_eV": {"about": "A thin slab's edges differ from a thick crystal's, and may be those of either face. An empty level within 1.2 eV of the vacuum is left out.", "r²SCAN+rVV10": {"clean_slab_over_the_whole_zone": {"highest_filled": -8.15, "lowest_empty": -1.94}, "free_adsorbate": {"highest_filled": -7.98}, "with_the_adsorbate_on_the_mesh": {"highest_filled": -7.64, "lowest_empty": -2.75, "shares_of_those_on_the_adsorbate": [0.85, 0.7]}}, "HSE06": {"clean_slab_over_the_whole_zone": {"highest_filled": -9.09, "lowest_empty": -1.75}, "free_adsorbate": {"highest_filled": -8.71}, "with_the_adsorbate_on_the_mesh": {"highest_filled": -8.31, "lowest_empty": -1.9, "shares_of_those_on_the_adsorbate": [0.87, 0.19]}}}, "runs_below": "They are those on the slab with its adsorbate, and any that ran out of memory. The references' had like inputs, and are left out with their warnings. The first steps were stopped after six on purpose, which the DFT code can call a failure.", "run_times": ["search for poses with the learned potential PET-MAD-S 1.6.0 and D3 (102 atoms): 830 s on 16 vCPUs (AMD EPYC).", "r²SCAN+rVV10 first steps from several poses in the DFT code, 3 runs (102 atoms): 226 to 509 s each on 8 vCPUs (AMD EPYC).", "r²SCAN+rVV10 relaxation, 4 runs (102 atoms): 218 to 513 s each on 8 vCPUs (AMD EPYC, Intel Xeon).", "r²SCAN+rVV10 forces at displaced structures, for vibrations, in the DFT code (102 atoms): 386 s on 8 vCPUs (AMD EPYC).", "r²SCAN+rVV10 single point, 3 runs (102 atoms): 82 to 210 s each on 8 vCPUs (AMD EPYC).", "rev-vdW-DF2 and RPBE single points (102 atoms): 127 s on 8 vCPUs (AMD EPYC).", "HSE06 single point (102 atoms): 17 s on one H200.", "ωB97M-V single point (102 atoms): 36 s on one H200.", "r²SCAN+rVV10 single point, 3 runs (102 atoms): 455 to 511 s each on 16 vCPUs (AMD EPYC 9755)."]}